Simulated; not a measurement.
{"formula": "C12H10Br2N2Zn", "space_group": "P-1", "property": "relaxed structure and formation energy", "method": {"name": "r²SCAN+rVV10", "program": "dft", "known_error": "On molecular and organic crystals with hydrogen in our tests, none with a Hubbard U, it put 14 formation energies 0.1 eV per atom below their measured enthalpies, and made volumes 5% too small, on average. Its competing phases and elements may have used any of our builds. Put on one zero, their energies agreed within 0.13 meV per atom in nine of ten, but about one magnetic run in fifty ended in another state."}, "notes": ["The hull is built from a list of measured and predicted phases of these elements, in the same method. Most of those were relaxed by a learned potential and then loosely by DFT, which in a few left the potential's cell as it was.", "The formation energy leaves out zero-point energy, which matters with so much hydrogen.", "An organic compound can lie far above the hull and still keep, since its bonds change only over high barriers.", "The groups are judged by their atoms' distances, and leave out bonds to metals.", "A label such as N1 counts that element's sites, in the structure's order.", "The formation energy is relative to N₂ molecules, H₂ molecules, hcp Zn, graphite and solid Br₂.", "Our list of phases has no other structure of this formula, so none was compared.", "The gap in r²SCAN+rVV10 is typically 20 to 30% too narrow, by our tests."], "values": {"formation_energy_eV_per_atom": -0.118, "energy_above_hull_meV_per_atom": 197, "cohesive_energy_eV_per_atom": 4.94, "band_gap_eV": 2.58, "gap_is_direct": true, "least_direct_gap_eV": 2.58, "density_g_per_cm3": 2.15, "volume_Å3_per_atom": 11.67, "magnetic_order": "none", "covalent_groups_of_non_metals_per_formula_unit": {"C12H10N2": 1}, "dimensions_of_bonding": 1, "is_polar": false, "nearest_neighbours_Å": {"H–C": 1.08, "C–C": 1.34, "N–C": 1.34, "N–Zn": 2.04, "Zn–Br": 2.35}, "neighbours": {"N1 and N2": "2 C at 1.34 Å (118° apart) and 1 Zn at 2.04 Å", "H1, H2, H3, H4, H5, H6, H7, H8, H9 and H10": "1 C at 1.08 to 1.09 Å", "Zn": "2 N at 2.04 Å (107° apart) and 2 Br at 2.35 and 2.40 Å [ZnN₂Br₂ tetrahedron, angles 102 to 127°]", "C1, C2, C5 and C6": "1 H at 1.08 to 1.09 Å, 1 N at 1.34 Å and 1 C at 1.38 Å (N–C–C 122 to 123°)", "C3, C4, C7, C8, C11 and C12": "1 H at 1.08 to 1.09 Å and 2 C at 1.34 to 1.45 Å (C–C–C 119 to 125°)", "C9 and C10": "3 C at 1.40 to 1.45 Å", "Br1 and Br2": "1 Zn at 2.35 to 2.40 Å"}, "lowest_mixture_of_other_formulas": [{"formula": "Zn(NH3)2Br2", "space_group": "Pnma", "share_of_atoms": 0.407, "formation_energy_eV_per_atom": -0.655, "structure_is_by_analogy": true}, {"formula": "C", "share_of_atoms": 0.407}, {"formula": "CH4", "space_group": "I-43m", "share_of_atoms": 0.185, "formation_energy_eV_per_atom": -0.258, "structure_is_from": "the Materials Project"}], "energy_above_that_mixture_meV_per_atom": 197}, "structure": {"cell": {"a": 5.43, "b": 7.721, "c": 15.386, "alpha": 77.87, "beta": 88.29, "gamma": 89.58}, "sites": [["N", "2i", 0.1217, 0.3263, 0.3227], ["N", "2i", 0.1316, 0.6632, 0.153], ["H", "2i", 0.0046, 0.219, 0.747], ["H", "2i", 0.0377, 0.4726, 0.6252], ["H", "2i", 0.0317, 0.1035, 0.6266], ["H", "2i", 0.0609, 0.2693, 0.0564], ["H", "2i", 0.262, 0.1075, 0.2805], ["H", "2i", 0.2494, 0.565, 0.0439], ["H", "2i", 0.3228, 0.0461, 0.836], ["H", "2i", 0.3487, 0.6606, 0.5329], ["H", "2i", 0.3533, 0.163, 0.5142], ["H", "2i", 0.4012, 0.0702, 0.0808], ["Zn", "2i", 0.3486, 0.5048, 0.2425], ["C", "2i", 0.0253, 0.2275, 0.8157], ["C", "2i", 0.0461, 0.6127, 0.6252], ["C", "2i", 0.0436, 0.9635, 0.6263], ["C", "2i", 0.0573, 0.2561, 0.9877], ["C", "2i", 0.1218, 0.1527, 0.3223], ["C", "2i", 0.1164, 0.6511, 0.0676], ["C", "2i", 0.2038, 0.131, 0.8664], ["C", "2i", 0.2206, 0.7193, 0.5736], ["C", "2i", 0.2232, 0.9008, 0.5734], ["C", "2i", 0.226, 0.1456, 0.955], ["C", "2i", 0.3972, 0.0237, 0.52], ["C", "2i", 0.4111, 0.0513, 0.0128], ["Br", "2i", 0.3821, 0.6543, 0.8344], ["Br", "2i", 0.4579, 0.6983, 0.3381]], "relaxed_in": "r²SCAN+rVV10", "before_relaxation": {"source": "a measured one from the Crystallography Open Database", "space_group": "P-1", "cell": {"a": 5.473, "b": 7.808, "c": 15.601, "alpha": 77.21, "beta": 87.59, "gamma": 88.4}, "sites": [["N", "2i", 0.1191, 0.3225, 0.3236], ["N", "2i", 0.1275, 0.6587, 0.1547], ["H", "2i", 0.0215, 0.2211, 0.7567], ["H", "2i", 0.0394, 0.5006, 0.6183], ["H", "2i", 0.0479, 0.0834, 0.6314], ["H", "2i", 0.0586, 0.2681, 0.0447], ["H", "2i", 0.2287, 0.1087, 0.2829], ["H", "2i", 0.2289, 0.5736, 0.0475], ["H", "2i", 0.3168, 0.0584, 0.8429], ["H", "2i", 0.3278, 0.6785, 0.5336], ["H", "2i", 0.375, 0.146, 0.5185], ["H", "2i", 0.409, 0.0662, 0.0709], ["Zn", "2i", 0.3461, 0.5001, 0.2437], ["C", "2i", 0.0311, 0.2321, 0.8159], ["C", "2i", 0.0434, 0.6203, 0.6218], ["C", "2i", 0.0518, 0.963, 0.6287], ["C", "2i", 0.0564, 0.2577, 0.9852], ["C", "2i", 0.1144, 0.1521, 0.3208], ["C", "2i", 0.1154, 0.6482, 0.0701], ["C", "2i", 0.2084, 0.1342, 0.867], ["C", "2i", 0.2155, 0.7258, 0.5708], ["C", "2i", 0.2241, 0.9015, 0.5739], ["C", "2i", 0.2264, 0.1476, 0.9538], ["C", "2i", 0.4019, 0.0241, 0.5216], ["C", "2i", 0.4129, 0.0523, 0.0119], ["Br", "2i", 0.3845, 0.6566, 0.8335], ["Br", "2i", 0.4502, 0.6897, 0.337]]}}, "measured": ["Measured at 100 K: a = 5.473 Å, b = 7.808 Å, c = 15.601 Å, α = 77.21°, β = 87.59° and γ = 88.40° (Chem.Commun., 2012; COD 7107436). The relaxed volume is 2.9% smaller. In the measured cell, the relaxed fractional coordinates put every atom but H within 0.09 Å of its measured place, and every H within 0.23 Å. A measured place of H is often rough, above all where it was found with X-rays, which hardly see H and put it too near the atom that it is bonded to."], "notes_on_the_results": {"notes": ["DFT reaches this structure both by itself and after a learned potential has taken the relaxation's first steps. No distortion of lower symmetry was looked for, except any that an order of spins or orbitals brings, so the crystal may be unstable against one.", "The strongest bonds, judged by their lengths, form chains, and the shortest contact between those is H–H at 2.22 Å. Between atoms other than H it is C–C at 3.32 Å.", "No moments survive from a start with parallel spins.", "The band gap is direct, at the zone-boundary point k = (0.5, 0.5, 0). The valence bands are as high at a point near k = (0.5, 0.29, 0.53), to within 0.01 eV. Here k is in the reciprocal axes of the conventional cell."]}, "run_times": {"relaxation_and_ground_state": ["The learned potential PET-MAD, first guess at the structure, which DFT may not use (54 atoms): 38 s on 4 vCPUs (AMD EPYC).", "r²SCAN+rVV10 single point, 2 runs (54 atoms, 18 k-points, spin-polarised): 15 to 16 s each on 16 vCPUs (AMD EPYC).", "r²SCAN+rVV10 relaxation, 4 runs (54 atoms): from 12 s (18 k-points, 2 steps) to 37 s (18 k-points, 12 steps) on 16 vCPUs (AMD EPYC), summing to 92 s.", "r²SCAN+rVV10 single point with band energies, 2 runs (54 atoms, 18 k-points): 15 s (bands at 38 k-points) and 26 s (bands at 71 k-points) on 16 vCPUs (AMD EPYC).", "Together these used 46 vCPU-minutes."]}}